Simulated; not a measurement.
{"formula": "Ba2CdTeO6", "space_group": "R-3", "property": "effective masses", "method": {"name": "r²SCAN without spin–orbit coupling or phonons, as the bare bands' conductivity masses, averaged over each edge's carriers at 300 K", "program": "The DFT code and BoltzTraP2 26.3.1", "known_error": "In our tests against HSE06 with spin–orbit coupling, r²SCAN's mean masses were 8% off for the electrons of 12 semiconductors and 13% off for the holes of nine, which were mostly too light."}, "notes": ["A carrier's mass is the harmonic mean over directions.", "The distance to the next band is the least at one k-point, among the states within 0.1 eV of the edge.", "The remaining notes are on the crystal's structure and ground state.", "The gap of an oxide of Zn, Cd, In or tetravalent Sn in r²SCAN is often half the real one."], "values": {"electron_mass_mₑ": 0.28, "electron_masses_by_direction_mₑ": {"in the ab plane": 0.29, "along c": 0.28}, "electron_density_of_states_mass_mₑ": 0.28, "effective_density_of_conduction_states_at_300_K_per_cm3": 3.7e+18, "conduction_bottom_at": "Γ", "distance_to_the_next_conduction_band_eV": 3.62, "hole_mass_mₑ": 2.7, "hole_masses_by_direction_mₑ": {"in the ab plane": 2.8, "along c": 2.6}, "hole_density_of_states_mass_mₑ": 8.7, "effective_density_of_valence_states_at_300_K_per_cm3": 6.5e+20, "valence_top_at": "Γ", "distance_to_the_next_valence_band_eV": 0.0}, "structure": {"cell": {"a": 5.926, "c": 14.474}, "sites": [["Ba", "6c", 0, 0, 0.25], ["Cd", "3a", 0, 0, 0], ["Te", "3b", 0, 0, 0.5], ["O", "18f", 0.0267, 0.493, 0.2437]], "relaxed_in": "r²SCAN", "starting_structure": "a calculated one, made by putting other elements into a structure from the Materials Project or the Crystallography Open Database and relaxing it with the learned potential PET-OMat"}, "ground_state": {"method": "r²SCAN", "program": "dft", "energy_above_hull_meV_per_atom": 0, "magnetic_order": "none"}, "notes_on_the_results": {"notes": ["Two bands meet at the valence top, to within 5 meV."]}, "run_times": {"this_property": ["r²SCAN single point with band energies, 2 runs (10 atoms, 4×4×4 k-mesh): 11 s (bands at 67 k-points) and 17 s (bands at 60 k-points) on 4 vCPUs (Intel Xeon).", "r²SCAN single point with band energies, 4 runs (10 atoms, 4×4×4 k-mesh): from 7 s (bands at 268 k-points) to 16 s (bands at 320 k-points) on 16 vCPUs (Intel Xeon), summing to 44 s.", "BoltzTraP2, band interpolation and Boltzmann transport (10 atoms, 6 bands, 657 irreducible k-points): 29 s on 4 vCPUs (AMD EPYC).", "Together these used 16 vCPU-minutes."]}}